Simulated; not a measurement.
{"formula": "Mn3TiSe6", "space_group": "R3", "property": "phonon spectrum", "method": {"name": "harmonic phonons by finite displacements in r²SCAN", "program": "The DFT code for the forces and phonopy 4.13 for the interpolation, with our own scripts for the force constants and sums", "known_error": "In our tests on crystals that r²SCAN makes magnetic metals, the highest optical frequency at Γ, without any longitudinal shift, was typically 4% from the measured one and at worst 19% (12 crystals), but it gave a stable ferromagnet (hcp Co) a large imaginary mode in two programs."}, "notes": ["The force constants are from frozen waves at 4 distinct wavevectors, on a superlattice that is at least 12 Å across.", "The electrons are smeared by 0.15 eV, which weakens any anomaly that comes from the Fermi surface.", "The sums over the modes are given whether or not the crystal survives to each temperature, and leave out anharmonicity, thermal expansion, the electrons' part and the spins' part.", "The k-points can move a metal's low modes far: in our tests a denser mesh raised one by half in one metal, and made a large imaginary one real in another.", "An instability that the Fermi surface causes between the calculated wavevectors could be missed, as could a weak one to a uniform strain.", "The Debye temperature is that of a Debye spectrum with the same mean frequency, and can lie far from the usual one, which rests on the sound waves.", "The dispersion's lines are in the reciprocal axes of the conventional cell, and run from Γ up to the wave that doubles the primitive cell. A point with * is interpolated, which is least sure for the lowest branches, and can make a real mode imaginary.", "Wavevectors q are in the reciprocal axes of the conventional cell.", "The remaining notes are on the crystal's structure and ground state.", "Without a U, r²SCAN can turn an insulating sulfide or selenide with moments into a metal, as r²SCAN did GaV₄S₈ in our tests, though most such metals had no gap in HSE06 either.", "r²SCAN can give a metal moments that are too large, or that the real one lacks, and can choose the wrong order."], "caution": "The crystal's structure or ground state is in some doubt; see the notes after the results.", "structure": {"cell": {"a": 6.489, "c": 17.571}, "sites": [["Mn", "3a", 0, 0, 0], ["Mn", "3a", 0, 0, 0.1875], ["Mn", "3a", 0, 0, 0.4962], ["Ti", "3a", 0, 0, 0.6834], ["Se", "9b", 0.0078, 0.6913, 0.5917], ["Se", "9b", 0.0199, 0.3466, 0.7574]], "relaxed_in": "r²SCAN", "starting_structure": "a calculated one from the Alexandria database"}, "values": {"has_imaginary_modes": false, "highest_frequency_cm-1": 232, "optical_frequencies_at_gamma_cm-1": [75, 75, 83, 93, 102, 102, 108, 108, 111, 127, 127, 142, 142, 144, 163, 171, 178, 178, 185, 197, 197, 201, 201, 205, 223, 223, 232], "frequencies_at_zone_boundary_cm-1": {"q = (0, 1/2, 1)": [47, 65, 68, 76, 78, 81, 84, 85, 98, 106, 109, 113, 115, 125, 130, 142, 152, 163, 164, 176, 184, 186, 187, 195, 199, 205, 209, 217, 223, 229], "q = (1/2, 0, 1/2)": [54, 60, 64, 69, 75, 83, 90, 97, 104, 109, 110, 123, 129, 131, 133, 139, 146, 151, 171, 179, 183, 185, 186, 196, 200, 207, 208, 216, 217, 222], "q = (0, 0, 3/2)": [59, 59, 65, 65, 77, 92, 96, 96, 107, 111, 111, 113, 133, 133, 141, 145, 145, 149, 165, 183, 183, 192, 193, 193, 198, 198, 209, 212, 212, 223]}, "dispersion_cm-1": {"(ζ, 0, 0)": {"ζ = 0": [0, 0, 0, 75, 75, 83, 93, 102, 102, 108, 108, 111, 127, 127, 142, 142, 144, 163, 171, 178, 178, 185, 197, 197, 201, 201, 205, 223, 223, 232], "ζ = 3/4*": [49, 53, 70, 76, 81, 85, 88, 94, 102, 107, 112, 115, 124, 129, 135, 139, 148, 160, 167, 177, 181, 185, 191, 196, 200, 205, 208, 215, 219, 224], "ζ = 3/2": [47, 65, 68, 76, 78, 81, 84, 85, 98, 106, 109, 113, 115, 125, 130, 142, 152, 163, 164, 176, 184, 186, 187, 195, 199, 205, 209, 217, 223, 229]}, "(ζ, ζ, 0)": {"ζ = 0": [0, 0, 0, 75, 75, 83, 93, 102, 102, 108, 108, 111, 127, 127, 142, 142, 144, 163, 171, 178, 178, 185, 197, 197, 201, 201, 205, 223, 223, 232], "ζ = 1/3*": [54, 62, 66, 72, 77, 79, 84, 90, 102, 109, 111, 116, 121, 125, 135, 141, 150, 162, 169, 173, 181, 185, 187, 197, 200, 203, 208, 215, 221, 227], "ζ = 1/2": [47, 65, 68, 76, 78, 81, 84, 85, 98, 106, 109, 113, 115, 125, 130, 142, 152, 163, 164, 176, 184, 186, 187, 195, 199, 205, 209, 217, 223, 229]}, "(0, 0, ζ)": {"ζ = 0": [0, 0, 0, 75, 75, 83, 93, 102, 102, 108, 108, 111, 127, 127, 142, 142, 144, 163, 171, 178, 178, 185, 197, 197, 201, 201, 205, 223, 223, 232], "ζ = 3/4*": [30, 34, 59, 80, 83, 83, 88, 91, 93, 114, 115, 122, 122, 131, 136, 141, 151, 161, 167, 178, 181, 191, 194, 195, 198, 201, 204, 217, 219, 228], "ζ = 3/2": [59, 59, 65, 65, 77, 92, 96, 96, 107, 111, 111, 113, 133, 133, 141, 145, 145, 149, 165, 183, 183, 192, 193, 193, 198, 198, 209, 212, 212, 223]}}, "density_of_states": {"bin_width_cm-1": 20, "percent_of_modes": [0, 1, 4, 11, 11, 13, 11, 7, 9, 15, 13, 5]}, "mean_frequency_cm-1": 141, "mean_frequency_by_element_cm-1": {"Mn": 159, "Ti": 159, "Se": 128}, "debye_temperature_of_the_mean_frequency_K": 270, "widest_gap_cm-1": 0, "zero_point_energy_meV_per_atom": 26.2, "vibrational_free_energy_meV_per_atom": {"50 K": 25, "100 K": 21, "200 K": -2, "298 K": -35, "600 K": -182, "1000 K": -436}, "vibrational_entropy_J_per_K_mol_atoms": {"50 K": 4.5, "100 K": 13.8, "200 K": 28.0, "298 K": 37.4, "600 K": 54.4, "1000 K": 67.1}, "isochoric_heat_capacity_J_per_K_mol_atoms": {"50 K": 8.9, "100 K": 17.7, "200 K": 22.7, "298 K": 23.9, "600 K": 24.7, "1000 K": 24.8}, "isochoric_specific_heat_at_298_K_J_per_g_K": 0.348, "mean_on_site_force_constant_N_per_m": {"Mn": 91, "Ti": 81, "Se": 88}, "rms_displacement_along_one_axis_at_298_K_Å": {"Mn": 0.105, "Ti": 0.116, "Se": 0.106}, "rms_displacement_along_one_axis_at_0_K_Å": {"Mn": 0.048, "Ti": 0.052, "Se": 0.045}, "rms_displacement_by_axis_at_298_K_Å": {"Mn": {"c": 0.108, "perpendicular to c": 0.104}, "Ti": {"c": 0.114, "perpendicular to c": 0.117}, "Se": {"c": 0.114, "perpendicular to c": 0.102}}}, "ground_state": {"method": "r²SCAN", "program": "dft", "energy_above_hull_meV_per_atom": 64, "magnetic_order": "ferromagnetic"}, "notes_on_the_results": {"notes": ["The zone's boundary is listed only where a wave doubles the cell. The softest mode there has 68% of its kinetic energy on Se and 22% on Mn.", "The spectrum has no gap wider than 6 cm⁻¹.", "The forces are those of its calculated ferromagnetic order at 0 K.", "The remaining notes are on the crystal's structure and ground state.", "The Mn and Ti ions lie on a symmetry axis and, by a rough count from the net moment, may have their d level partly filled, and no run started from a Jahn–Teller distortion that alternates from ion to ion. So r²SCAN could have missed a gap that needs such a distortion, or an order of the orbitals or charges."]}, "run_times": {"this_property": ["r²SCAN single point, 93 runs (spin-polarised): from 34 s (10 atoms, 288 k-points) to 3.1 min (20 atoms, 144 k-points) on 16 vCPUs, summing to 2.6 h.", "phonopy, phonon spectrum and thermal properties from given force constants (10 atoms): 2 s on 4 vCPUs (AMD EPYC).", "phonopy, phonon density of states from given force constants (10 atoms): 2 s on 4 vCPUs (AMD EPYC).", "phonopy, phonon dispersion from given force constants (10 atoms): 2 s on 4 vCPUs (AMD EPYC).", "Together these used 41 vCPU-hours."]}}